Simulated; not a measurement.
{"formula": "Yb2BeSi2O7", "space_group": "P-42_1m", "property": "relaxed structure and formation energy", "method": {"name": "r²SCAN", "program": "our DFT code", "known_error": "On oxides and halides in our tests, it missed measured formation enthalpies by 0.07 eV per atom and volumes by 1% on average. Its competing phases and elements may have used any of our builds. Put on one zero, their energies agreed within 0.13 meV per atom in nine of ten, but about one magnetic run in fifty ended in another state."}, "notes": ["A learned potential took the relaxation's first steps, and DFT finished it. No distortion of lower symmetry was looked for, except any that an order of spins or orbitals brings, so the crystal may be unstable against one.", "The hull is built from a list of measured and predicted phases of these elements, in the same method. Most of those were relaxed by a learned potential and then loosely by DFT, which in a few left the potential's cell as it was.", "A label such as O1 counts that element's sites, in the structure's order.", "The formation energy is relative to fcc Yb, hcp Be, diamond Si and O₂ molecules.", "Our list of phases has no other structure of this formula, so none was compared.", "r²SCAN binds trivalent Yb too weakly, by about 0.6 eV for each Yb atom beyond its usual error, and divalent YbCl₂ by 0.4, in our tests against measurement."], "caution": "Some of these results are doubtful; see the notes after them.", "values": {"formation_energy_eV_per_atom": -3.161, "energy_above_hull_meV_per_atom": 16, "cohesive_energy_eV_per_atom": 6.25, "band_gap_eV": 0.06, "gap_is_direct": false, "least_direct_gap_eV": 0.07, "density_g_per_cm3": 6.27, "volume_Å3_per_atom": 11.55, "magnetic_order": "none", "formation_energy_with_spin_orbit_eV_per_atom": -3.143, "band_gap_with_spin_orbit_eV": 0.0, "states_at_fermi_level_with_spin_orbit_per_eV_per_atom": null, "dimensions_of_bonding": 3, "is_polar": false, "nearest_neighbours_Å": {"Si–O": 1.6, "Be–O": 1.65, "Yb–O": 2.37}, "neighbours": {"Yb": "8 O (6 at 2.37 to 2.49 and 2 at 2.79 Å)", "Be": "4 O at 1.65 Å [BeO₄ tetrahedron, angles 107 to 114°]", "Si": "4 O (1 at 1.60, 2 at 1.63 and 1 at 1.67 Å) [SiO₄ tetrahedron, angles 102 to 117°]", "O1": "2 Si at 1.67 Å (136° apart) and 2 Yb at 2.46 Å", "O2": "1 Si at 1.60 Å and 3 Yb (1 at 2.37 and 2 at 2.49 Å)", "O3": "1 Si at 1.63 Å, 1 Be at 1.65 Å and 2 Yb at 2.43 and 2.79 Å"}, "shortest_distances_of_other_pairs_Å": {"Be–Si": 2.85, "Yb–Si": 3.01, "Si–Si": 3.1, "Yb–Yb": 3.43, "Yb–Be": 3.7}, "lowest_mixture_of_other_formulas": [{"formula": "Yb3SiO6", "space_group": "Cmc2_1", "share_of_atoms": 0.556, "formation_energy_eV_per_atom": -3.458, "structure_is_by_analogy": true}, {"formula": "Be2SiO4", "space_group": "R-3", "share_of_atoms": 0.292, "formation_energy_eV_per_atom": -3.012, "structure_is_from": "the Materials Project"}, {"formula": "SiO2", "space_group": "P3_221", "share_of_atoms": 0.125, "formation_energy_eV_per_atom": -3.021, "structure_is_from": "the Materials Project"}, {"formula": "Si", "share_of_atoms": 0.028}], "energy_above_that_mixture_meV_per_atom": 16}, "structure": {"cell": {"a": 7.43, "c": 5.019}, "sites": [["Yb", "4e", 0.1633, 0.6633, 0.4876], ["Be", "2a", 0, 0, 0], ["Si", "4e", 0.3526, 0.8526, 0.0387], ["O", "2c", 0, 0.5, 0.8376], ["O", "4e", 0.3595, 0.8595, 0.7193], ["O", "8f", 0.0849, 0.1653, 0.8199]], "relaxed_in": "r²SCAN", "before_relaxation": {"source": "a guess, made by putting other elements into another crystal's structure, and relaxing or resizing it with learned potentials", "space_group": "P-42_1m", "cell": {"a": 7.425, "c": 4.997}, "sites": [["Yb", "4e", 0.1637, 0.6637, 0.4877], ["Be", "2a", 0, 0, 0], ["Si", "4e", 0.3523, 0.8523, 0.0388], ["O", "2c", 0, 0.5, 0.8386], ["O", "4e", 0.3595, 0.8595, 0.7174], ["O", "8f", 0.0851, 0.1649, 0.8186]]}}, "notes_on_the_results": {"notes": ["The values with spin–orbit coupling rest on a further run, with no atom moved. All the others leave it out. In our tests on six compounds, our DFT code and VASP differed by 0.01 eV per atom on average in the coupling's effect on the formation energy. The states vary steeply with energy near the Fermi level, so their average can be far from the density at that level itself.", "With a gap as narrow as this crystal's, r²SCAN can put the wrong valley lowest, as it does in Ge.", "Through its 8 O, Yb shares a face with 1 Yb, edges with 4 Yb and 3 Si, and corners with 4 Be and 3 Si. Through its 4 O, Be shares corners with 8 Yb and 4 Si. Through its 4 O, Si shares edges with 3 Yb, and corners with 3 Yb, 2 Be and 1 Si (Si–O–Si 136°).", "The relaxed crystal is itself among the listed phases, one built by analogy with a form of Ca₂BeSi₂O₇.", "No moments survive from a start with parallel spins.", "The band gap is indirect, from Z to Γ. The least direct gap lies at Γ. r²SCAN puts ytterbium's filled 4f states too high, so the real gap may be much wider than r²SCAN's.", "With spin–orbit coupling it has no gap, as the valence and conduction bands touch."]}, "run_times": {"relaxation_and_ground_state": ["The learned potential PET-MAD, first guess at the structure, which DFT may not use (24 atoms): 17 s on 4 vCPUs (Intel Xeon).", "Our DFT code, r²SCAN single point, 4 runs (24 atoms): from 12 s (72 k-points, light settings) to 57 s (175 k-points) on 4 vCPUs, summing to 2.6 min.", "Our DFT code, r²SCAN single point (24 atoms, 320 k-points): 22 s on 16 vCPUs (Intel Xeon).", "Our DFT code, r²SCAN relaxation (24 atoms, 128 k-points, 6 steps): 25 s on 16 vCPUs (Intel Xeon).", "Our DFT code, r²SCAN single point with band energies (24 atoms, 160 k-points, bands at 109 k-points): 35 s on 16 vCPUs (Intel Xeon).", "Our DFT code, r²SCAN single point with band energies (24 atoms, 160 k-points, bands at 6 k-points): 28 s on 4 vCPUs (AMD EPYC).", "Our DFT code, r²SCAN+SOC single point with band energies (24 atoms, 175 k-points, bands at 12 k-points): 50 s on 16 vCPUs (Intel Xeon).", "Our DFT code, r²SCAN+SOC single point with density of states (24 atoms, 64 k-points, 512-point k-mesh for the density of states): 78 s on 16 vCPUs (Intel Xeon).", "Together these used 70 vCPU-minutes."]}}